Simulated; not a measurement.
{"formula": "Ba3YAs3", "space_group": "P2_1/c", "property": "spin–orbit splittings at the band edges", "method": {"name": "r²SCAN with spin–orbit coupling", "program": "dft", "known_error": "In our tests on 11 semiconductors with no atom heavier than tellurium, r²SCAN's split-off energies were typically 5% under the measured ones (in Carrier and Wei, arXiv:cond-mat/0403409), while its gaps are usually too narrow, and its spin splittings have had only one test against measurement (Sakano et al., arXiv:1205.3005)."}, "notes": ["The bands, and so the gap, were made self-consistent with spin–orbit coupling, with no atom moved.", "The crystal has an inversion, which with time reversal keeps every level twofold, so no band's spins are split.", "Coordinates of k are in the reciprocal axes of the conventional cell.", "The remaining notes are on the crystal's structure and ground state.", "The gap in r²SCAN+rVV10 is typically 20 to 30% too narrow, by our tests."], "values": {"r²SCAN_gap_without_the_coupling_eV": 1.62, "r²SCAN_gap_with_the_coupling_eV": 1.6, "valence_top_at": "near k = (0.5, 0.42, 0)", "conduction_bottom_at": "zone-boundary point k = (0, 0.5, 0)", "valence_spin_splitting_meV": 0, "valence_spin_splitting_coefficient_α_eV_Å": 0, "conduction_spin_splitting_meV": 0, "conduction_spin_splitting_coefficient_α_eV_Å": 0}, "structure": {"cell": {"a": 9.507, "b": 8.279, "c": 13.18, "beta": 94.72}, "sites": [["Ba", "4e", 0.0818, 0.1585, 0.1338], ["Ba", "4e", 0.3313, 0.7345, 0.796], ["Ba", "4e", 0.3969, 0.2318, 0.9221], ["Y", "4e", 0.1648, 0.594, 0.0569], ["As", "4e", 0.0999, 0.0469, 0.3674], ["As", "4e", 0.2638, 0.6026, 0.5175], ["As", "4e", 0.368, 0.0822, 0.6673]], "relaxed_in": "r²SCAN+rVV10", "starting_structure": "a calculated one from the Alexandria database"}, "ground_state": {"method": "r²SCAN+rVV10", "program": "dft", "energy_above_hull_meV_per_atom": 74, "magnetic_order": "none"}, "notes_on_the_results": {"notes": ["Without the coupling, neither edge is a threefold level that lies clear of the other bands, so no split-off energy is given."]}, "run_times": {"this_property": ["r²SCAN single point (28 atoms, 12 k-points): 44 s on 4 vCPUs (Intel Xeon).", "r²SCAN single point (28 atoms, 36 k-points): 22 s on 16 vCPUs (Intel Xeon).", "r²SCAN single point with band energies, 3 runs (28 atoms, 12 k-points): from 13 s (bands at 15 k-points) to 44 s (bands at 45 k-points) on 16 vCPUs, summing to 75 s.", "r²SCAN+SOC single point with band energies (28 atoms, 12 k-points, with a search for the band edges over many further k-points): 66 s on 16 vCPUs (Intel Xeon).", "Together these used 46 vCPU-minutes."]}}